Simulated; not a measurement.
{"formula": "Na9ScMo6O24", "space_group": "R-3", "property": "relaxed structure and formation energy", "method": {"name": "r²SCAN", "program": "dft", "known_error": "On oxides and halides in our tests, it missed measured formation enthalpies by 0.07 eV per atom and volumes by 1% on average. Its competing phases and elements may have used any of our builds. Put on one zero, their energies agreed within 0.13 meV per atom in nine of ten, but about one magnetic run in fifty ended in another state."}, "notes": ["The hull is built from a list of measured and predicted phases of these elements, in the same method. Most of those were relaxed by a learned potential and then loosely by DFT, which in a few left the potential's cell as it was.", "In our tests the cohesive energies of 22 transition metals missed by 0.4 eV per atom on average, and a compound carries its elements' errors in proportion.", "A label such as Na1 counts that element's sites, in the structure's order.", "The formation energy is relative to bcc Na, hcp Sc (ferromagnetic in r²SCAN, unlike the real metal; the moments lower that metal by about 40 meV per Sc atom), bcc Mo and O₂ molecules.", "Our list of phases has no other structure of this formula, so none was compared.", "In a wide-gap oxide of Ti, V, Nb, Ta, Mo or W, the gap in r²SCAN is typically 0 to 15% below the measured edge of absorption, by our tests."], "values": {"formation_energy_eV_per_atom": -2.315, "energy_above_hull_meV_per_atom": 15, "cohesive_energy_eV_per_atom": 5.21, "band_gap_eV": 4.61, "gap_is_direct": false, "least_direct_gap_eV": 4.62, "density_g_per_cm3": 3.27, "volume_Å3_per_atom": 15.36, "magnetic_order": "none", "dimensions_of_bonding": 3, "is_polar": false, "nearest_neighbours_Å": {"Mo–O": 1.74, "Sc–O": 2.08, "Na–O": 2.31}, "neighbours": {"Na1": "7 O (6 at 2.31 to 2.62 and 1 at 3.14 Å) [1 more O at 3.61 Å]", "Na2": "6 O at 2.32 to 2.67 Å", "Na3": "6 O (5 at 2.32 to 2.55 and 1 at 2.94 Å) [1 more O at 3.36 Å]", "Sc": "6 O (3 at 2.08 and 3 at 2.10 Å) [ScO₆ octahedron, angles 84 to 96°]", "Mo1 and Mo2": "4 O at 1.74 to 1.81 Å [MoO₄ tetrahedron, angles 105 to 114°]", "O1, O2 and O3": "1 Mo at 1.76 to 1.77 Å and 3 Na at 2.32 to 2.67 Å", "O4 and O5": "1 Mo at 1.80 to 1.81 Å, 1 Sc at 2.08 to 2.10 Å and 1 Na at 2.31 to 2.44 Å", "O6": "1 Mo at 1.75 Å and 2 Na at 2.32 and 2.41 Å", "O7 and O8": "1 Mo at 1.74 to 1.75 Å and 3 Na (2 at 2.38 to 2.63 and 1 at 2.94 to 3.14 Å)"}, "shortest_distances_of_other_pairs_Å": {"Na–Na": 3.0, "Na–Mo": 3.21, "Na–Sc": 3.37, "Sc–Mo": 3.58}, "lowest_mixture_of_other_formulas": [{"formula": "Na2MoO4", "space_group": "Fd-3m", "share_of_atoms": 0.7, "formation_energy_eV_per_atom": -2.239, "structure_is_from": "the Materials Project"}, {"formula": "NaScMo2O8", "space_group": "P-1", "share_of_atoms": 0.3, "formation_energy_eV_per_atom": -2.542, "structure_is_by_analogy": true}], "energy_above_that_mixture_meV_per_atom": 15}, "measured": ["Measured: volume 15.60 Å³/atom (295 K, diffraction)."], "structure": {"cell": {"a": 14.918, "c": 19.133}, "sites": [["Na", "18f", 0.0301, 0.2388, 0.2438], ["Na", "18f", 0.0276, 0.237, 0.0509], ["Na", "18f", 0.0257, 0.251, 0.4493], ["Sc", "6c", 0, 0, 0.2574], ["Mo", "18f", -0.0031, 0.8021, 0.3648], ["Mo", "18f", 0.0308, 0.207, 0.8563], ["O", "18f", 0.0011, 0.3987, 0.4927], ["O", "18f", 0.0218, 0.6415, 0.9894], ["O", "18f", 0.0579, 0.8262, 0.4472], ["O", "18f", 0.0579, 0.9226, 0.3175], ["O", "18f", 0.0721, 0.1382, 0.7988], ["O", "18f", 0.0771, 0.2113, 0.9412], ["O", "18f", 0.092, 0.5622, 0.8096], ["O", "18f", 0.0849, 0.5542, 0.2922]], "relaxed_in": "r²SCAN", "before_relaxation": {"source": "a calculated one from the Materials Project", "space_group": "R-3", "cell": {"a": 15.276, "c": 19.467}, "sites": [["Na", "18f", 0.0044, 0.2257, 0.2546], ["Na", "18f", 0.0126, 0.2285, 0.0497], ["Na", "18f", 0.0178, 0.2428, 0.4493], ["Sc", "6c", 0, 0, 0.2554], ["Mo", "18f", 0.0014, 0.8078, 0.3618], ["Mo", "18f", 0.0184, 0.2002, 0.8582], ["O", "18f", 0.0083, 0.3955, 0.4955], ["O", "18f", 0.0227, 0.6374, 0.9877], ["O", "18f", 0.0569, 0.8338, 0.4454], ["O", "18f", 0.0617, 0.9278, 0.3147], ["O", "18f", 0.0644, 0.1363, 0.8005], ["O", "18f", 0.0685, 0.2071, 0.9422], ["O", "18f", 0.0886, 0.551, 0.8053], ["O", "18f", 0.0912, 0.5559, 0.2997]]}}, "notes_on_the_results": {"notes": ["DFT reaches this structure both by itself and after a learned potential has taken the relaxation's first steps. No distortion of lower symmetry was looked for, except any that an order of spins or orbitals brings, so the crystal may be unstable against one.", "Through its 7 O, Na1 shares edges with 5 Na, 1 Sc and 1 Mo, and corners with 5 Mo. Through its 6 O, Na2 shares a face with 1 Na, edges with 2 Na, and corners with 3 Na (Na–O–Na 110 to 131°) and 6 Mo. Through its 6 O, Na3 shares a face with 1 Na, edges with 3 Na and 1 Mo, and corners with 3 Na (Na–O–Na 120 to 131°) and 4 Mo. Through its 6 O, Sc shares edges with 3 Na, and corners with 6 Mo. Through its 4 O, Mo1 shares an edge with 1 Na, and corners with 8 Na and 1 Sc. Through its 4 O, Mo2 shares an edge with 1 Na, and corners with 7 Na and 1 Sc.", "The relaxed crystal is itself among the listed phases, one from the Materials Project, and the Materials Project or the COD lists a sample in its space group.", "No moments survive from a start with parallel spins.", "The band gap is indirect, from a point near k = (0.44, −0.33, 0.11) to the zone-boundary point k = (0, 0, 1.5). The least direct gap lies at Γ. Here k is in the reciprocal axes of the conventional cell."]}, "run_times": {"relaxation_and_ground_state": ["The learned potential PET-MAD, first guess at the structure, which DFT may not use (80 atoms): 49 s on 4 vCPUs (AMD EPYC).", "r²SCAN single point, 2 runs (80 atoms, 3×3×3 k-mesh, spin-polarised): 1.7 to 2.3 min each on 4 vCPUs (Intel Xeon).", "r²SCAN single point (80 atoms, 32 k-points): 4 s on one H100 GPU.", "r²SCAN relaxation (80 atoms, 3×3×3 k-mesh, 6 steps): 6 s on one H100 GPU.", "r²SCAN relaxation (80 atoms, 9 k-points, 9 steps): 2.0 min on 4 vCPUs (Intel Xeon Platinum 8375C).", "r²SCAN single point with band energies (80 atoms, 3×3×3 k-mesh, bands at 29 k-points): 44 s on 16 vCPUs (AMD EPYC).", "r²SCAN single point with band energies (80 atoms, 3×3×3 k-mesh, bands at 22 k-points): 4 s on one H100 GPU.", "Together these used 39 vCPU-minutes and 14 s of an H100."]}}